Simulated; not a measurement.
{"material": "amorphous Sn₀.₇Al₀.₃O₁.₈₅ on Si", "family": "amorphous insulators on silicon, germanium and other cubic channels", "design": {"channel": "Si", "host": "Sn", "guest": "Al", "share": 0.3, "nitrogen": 0}, "what": "one periodic stack of amorphous Sn₀.₇Al₀.₃O₁.₈₅ and Si(001), with two interfaces", "formula": "Al14Sn32O101Si88", "method": "A stack is periodic, with two abrupt interfaces on Si(001), and has no native oxide, interlayer, hydrogen or fixed charge. The insulator has just enough extra anions to take the electrons of the faces' cut bonds. The insulator was melted and quenched between the faces by the learned potential PET-MAD, with every mass set to 25 u, under restraints that keep the channel whole, its back bonds free of anions, the anions apart and the film unpolarised. Then r²SCAN relaxed it for up to about eight steps at one k-point, with the channel's inner planes held, and lined up the two sides by the potentials at their atoms. The insulator's edges are medians over 6 cells of the glass alone, which PET-MAD quenched and r²SCAN relaxed. They are from PBE0 with 1/ε∞ of exact exchange, in one snapshot of PET-MAD's zero-point and 300 K vibrations. The channel's edges are HSE06's at r²SCAN's lattice, with the valence edge raised as spin–orbit coupling raises r²SCAN's. The code is our DFT code, but for the channel's lattice and spin–orbit shift and the glass's ε∞, which are VASP's.", "check_against_measurements": {"summary": "This method failed its check, against internal photoemission from one group on 12 channels and photoemission from seven groups on silicon. Between channels, a change in the insulator's conduction edge over the channel's valence edge was 0.68 eV off (root mean square), where 0.5 was allowed and predicting no change gives 0.70. A change of insulator was 0.69 eV off for electrons, against 0.64, and 0.87 for holes, against 0.92. Without silica, both were about twice as far off as predicting no change. Against internal photoemission, the conduction edges of insulators other than silica lay 0.5 eV too low on silicon, on average, and 0.5 eV too high on germanium. Barriers for holes were 0.7 eV too high on average, and Al₂O₃'s and HfO₂'s on silicon 0.9 to 2.3 eV too high. Nine of the alloy channels weren't compared, SiGe among them. The channel's gap, which the barrier for electrons subtracts, is unchecked, as are the density, the permittivity and the bonds.", "properties": {}}, "caveats": ["The potential feels no long-range field, and it sets where the ions near the interface end up, and so the interface's dipole. Melting eight pairs again in r²SCAN moved their mean barriers by up to 0.7 eV, and the standard errors leave that out.", "A stack has a gap if r²SCAN gives it over 0.3 eV at its one k-point. The others are averaged in, and the mean is unsound if they are the majority.", "By our own rule, a cell is partly crystallised if its cations' strongest Bragg peak is over half a perfect crystal's. Glassy ones have 0.15 to 0.4 of it, and some lie between.", "The hybrid's gaps of these glasses can miss those of real films by about 2 eV either way. Silica's is 9.9 eV against a measured 8.9 (Afanas'ev and Stesmans, 2000)."], "this_stack": {"electron_barrier_ev": null, "hole_barrier_ev": null, "r2scan_gap_at_one_k_point_ev": 0.033}, "mean_of_all_stacks": {"electron_barrier_ev": null, "hole_barrier_ev": null, "percent_with_a_gap": 20.0}, "partly_crystallised": false, "strongest_bragg_peak_of_the_cations": 0.211, "mean_atom_of_the_channel_faces": {"bonds_to_insulator_anions": 2.25, "bonds_to_insulator_cations": 0.0, "bonds_along_the_face": 0.0, "share_with_under_four_bonds": 0.0}, "largest_force_left_ev_angstrom": 0.041, "quench_ps": 13.8, "structure_from_learned_potential": {"lattice_angstrom": [[10.88, 0.0, 0.0], [0.0, 10.88, 0.0], [0.0, 0.0, 32.624]], "sites_fractional": [["Si", 0.036, 0.0196, 0.4135], ["Si", 0.2423, 0.226, 0.4209], ["Si", 0.9894, 0.4941, 0.4134], ["Si", 0.2758, 0.7709, 0.4384], ["Si", 0.4651, 0.9943, 0.4205], ["Si", 0.7594, 0.3146, 0.4244], ["Si", 0.5158, 0.5329, 0.419], ["Si", 0.7288, 0.7391, 0.4159], ["Si", 0.1322, 0.3739, 0.3779], ["Si", 0.3739, 0.1286, 0.3737], ["Si", 0.1385, 0.8683, 0.3758], ["Si", 0.3632, 0.6396, 0.3811], ["Si", 0.6195, 0.3893, 0.3764], ["Si", 0.8841, 0.116, 0.3738], ["Si", 0.6141, 0.8823, 0.3784], ["Si", 0.8753, 0.6343, 0.3738], ["Si", 0.004, 0.2539, 0.3339], ["Si", 0.2506, 0.9996, 0.3331], ["Si", 0.0047, 0.7558, 0.3337], ["Si", 0.2524, 0.5043, 0.3363], ["Si", 0.5035, 0.2536, 0.3346], ["Si", 0.7467, 0.9972, 0.3344], ["Si", 0.4951, 0.7523, 0.3356], ["Si", 0.7511, 0.5045, 0.3332], ["Si", 0.125, 0.125, 0.2918], ["Si", 0.375, 0.375, 0.2918], ["Si", 0.125, 0.625, 0.2918], ["Si", 0.375, 0.875, 0.2918], ["Si", 0.625, 0.125, 0.2918], ["Si", 0.875, 0.375, 0.2918], ["Si", 0.625, 0.625, 0.2918], ["Si", 0.875, 0.875, 0.2918], ["Si", 0.0, 0.0, 0.2501], ["Si", 0.25, 0.25, 0.2501], ["Si", 0.0, 0.5, 0.2501], ["Si", 0.25, 0.75, 0.2501], ["Si", 0.5, 0.0, 0.2501], ["Si", 0.75, 0.25, 0.2501], ["Si", 0.5, 0.5, 0.2501], ["Si", 0.75, 0.75, 0.2501], ["Si", 0.125, 0.375, 0.2084], ["Si", 0.375, 0.125, 0.2084], ["Si", 0.125, 0.875, 0.2084], ["Si", 0.375, 0.625, 0.2084], ["Si", 0.625, 0.375, 0.2084], ["Si", 0.875, 0.125, 0.2084], ["Si", 0.625, 0.875, 0.2084], ["Si", 0.875, 0.625, 0.2084], ["Si", 0.0, 0.25, 0.1667], ["Si", 0.25, 0.0, 0.1667], ["Si", 0.0, 0.75, 0.1667], ["Si", 0.25, 0.5, 0.1667], ["Si", 0.5, 0.25, 0.1667], ["Si", 0.75, 0.0, 0.1667], ["Si", 0.5, 0.75, 0.1667], ["Si", 0.75, 0.5, 0.1667], ["Si", 0.125, 0.125, 0.1251], ["Si", 0.375, 0.375, 0.1251], ["Si", 0.125, 0.625, 0.1251], ["Si", 0.375, 0.875, 0.1251], ["Si", 0.625, 0.125, 0.1251], ["Si", 0.875, 0.375, 0.1251], ["Si", 0.625, 0.625, 0.1251], ["Si", 0.875, 0.875, 0.1251], ["Si", 0.0019, 0.0001, 0.0839], ["Si", 0.2602, 0.2422, 0.0845], ["Si", 0.0017, 0.4965, 0.0818], ["Si", 0.2501, 0.7498, 0.0829], ["Si", 0.5015, 0.9968, 0.0807], ["Si", 0.7509, 0.2491, 0.0819], ["Si", 0.5002, 0.5001, 0.0843], ["Si", 0.7514, 0.7468, 0.0782], ["Si", 0.1324, 0.3646, 0.046], ["Si", 0.3837, 0.1274, 0.038], ["Si", 0.1289, 0.8777, 0.0414], ["Si", 0.3764, 0.6237, 0.044], ["Si", 0.6184, 0.3727, 0.0416], ["Si", 0.8805, 0.1245, 0.0413], ["Si", 0.6112, 0.8656, 0.0355], ["Si", 0.8769, 0.6036, 0.033], ["Si", 0.0353, 0.2267, 0.0009], ["Si", 0.2401, 0.0173, 0.999], ["Si", 0.9949, 0.8061, 0.9903], ["Si", 0.2678, 0.478, 0.0062], ["Si", 0.4797, 0.2811, 0.9934], ["Si", 0.7711, 0.9796, 0.001], ["Si", 0.5398, 0.7379, 0.974], ["Si", 0.7156, 0.5073, 0.9973], ["O", 0.3173, 0.1494, 0.8965], ["O", 0.655, 0.1321, 0.7672], ["Al", 0.9886, 0.3217, 0.7789], ["Sn", 0.0294, 0.8237, 0.8882], ["Sn", 0.0349, 0.6699, 0.4966], ["O", 0.7807, 0.7979, 0.4576], ["O", 0.6499, 0.2224, 0.683], ["Al", 0.3993, 0.0774, 0.5944], ["O", 0.83, 0.9703, 0.651], ["Al", 0.9717, 0.286, 0.909], ["O", 0.7453, 0.7285, 0.5791], ["O", 0.1162, 0.601, 0.7335], ["O", 0.0602, 0.5485, 0.4526], ["Sn", 0.688, 0.1206, 0.5541], ["O", 0.9747, 0.1096, 0.903], ["O", 0.0398, 0.8576, 0.9478], ["O", 0.7807, 0.0394, 0.8189], ["O", 0.9008, 0.0236, 0.7367], ["Sn", 0.3182, 0.6144, 0.9113], ["O", 0.7812, 0.1606, 0.6068], ["Al", 0.3104, 0.9934, 0.9067], ["O", 0.7636, 0.0458, 0.9576], ["Sn", 0.564, 0.5283, 0.8376], ["O", 0.3713, 0.1882, 0.6373], ["Al", 0.9038, 0.5306, 0.858], ["Sn", 0.1747, 0.4205, 0.8387], ["O", 0.1355, 0.6734, 0.909], ["O", 0.7601, 0.4364, 0.9568], ["O", 0.4284, 0.9096, 0.8811], ["O", 0.1719, 0.3249, 0.7778], ["O", 0.2982, 0.6725, 0.6339], ["O", 0.9209, 0.6956, 0.8572], ["O", 0.8103, 0.2463, 0.8994], ["O", 0.5152, 0.4625, 0.8981], ["O", 0.6497, 0.0462, 0.8868], ["O", 0.9998, 0.9299, 0.8282], ["O", 0.3377, 0.1226, 0.7276], ["Al", 0.3938, 0.5439, 0.6418], ["O", 0.1859, 0.5995, 0.8302], ["Al", 0.5893, 0.899, 0.8947], ["Sn", 0.3242, 0.2018, 0.7869], ["O", 0.3575, 0.4596, 0.6868], ["O", 0.5662, 0.2311, 0.5311], ["Sn", 0.8387, 0.3675, 0.7008], ["O", 0.9836, 0.441, 0.8186], ["O", 0.745, 0.4937, 0.8651], ["Sn", 0.96, 0.1748, 0.5909], ["O", 0.1113, 0.5762, 0.5418], ["O", 0.4122, 0.9996, 0.5407], ["Sn", 0.4066, 0.303, 0.892], ["O", 0.3608, 0.7116, 0.477], ["O", 0.1155, 0.0125, 0.7094], ["O", 0.5668, 0.0546, 0.599], ["O", 0.8003, 0.1774, 0.4114], ["Sn", 0.6705, 0.0642, 0.6517], ["O", 0.0926, 0.277, 0.8686], ["O", 0.577, 0.2754, 0.8593], ["O", 0.0982, 0.8062, 0.765], ["O", 0.3506, 0.9044, 0.4359], ["O", 0.28, 0.987, 0.6232], ["Sn", 0.7516, 0.7663, 0.5176], ["O", 0.4267, 0.664, 0.8643], ["O", 0.1713, 0.9472, 0.8819], ["O", 0.6059, 0.8162, 0.9387], ["O", 0.1444, 0.7838, 0.463], ["O", 0.4029, 0.6494, 0.5502], ["Al", 0.4467, 0.8062, 0.838], ["O", 0.3651, 0.7952, 0.7928], ["O", 0.3214, 0.519, 0.7604], ["Al", 0.8115, 0.0671, 0.9067], ["O", 0.808, 0.5858, 0.6408], ["O", 0.7863, 0.4051, 0.5717], ["Sn", 0.3938, 0.8254, 0.5258], ["Sn", 0.8115, 0.8523, 0.8303], ["O", 0.0156, 0.3727, 0.7264], ["Sn", 0.4152, 0.1644, 0.505], ["Al", 0.0557, 0.562, 0.9416], ["Sn", 0.6813, 0.6164, 0.6893], ["O", 0.5292, 0.2652, 0.9454], ["O", 0.6317, 0.6286, 0.4275], ["O", 0.0076, 0.7896, 0.607], ["Al", 0.9614, 0.9799, 0.6859], ["O", 0.5582, 0.5516, 0.6373], ["O", 0.4474, 0.0803, 0.8076], ["Sn", 0.2381, 0.1078, 0.6755], ["O", 0.3052, 0.962, 0.9589], ["Al", 0.4477, 0.4581, 0.7337], ["Sn", 0.6103, 0.1159, 0.8294], ["Sn", 0.9271, 0.9989, 0.5114], ["Sn", 0.0653, 0.9889, 0.7701], ["O", 0.2262, 0.8163, 0.5576], ["Sn", 0.236, 0.6776, 0.7783], ["O", 0.0468, 0.0617, 0.638], ["O", 0.8366, 0.5714, 0.7219], ["O", 0.4784, 0.4957, 0.4655], ["O", 0.3209, 0.4624, 0.5994], ["O", 0.8665, 0.171, 0.5324], ["Sn", 0.5293, 0.1516, 0.7234], ["O", 0.1333, 0.1191, 0.9877], ["O", 0.3674, 0.3809, 0.9863], ["O", 0.8483, 0.9036, 0.8893], ["O", 0.0763, 0.3094, 0.5872], ["O", 0.178, 0.2896, 0.6697], ["O", 0.5771, 0.543, 0.7295], ["Sn", 0.081, 0.0949, 0.8537], ["O", 0.6144, 0.532, 0.5343], ["O", 0.4034, 0.6925, 0.9586], ["Al", 0.492, 0.6046, 0.5051], ["O", 0.7497, 0.9597, 0.5293], ["O", 0.8579, 0.8544, 1.0], ["Sn", 0.845, 0.7785, 0.6359], ["O", 0.8494, 0.597, 0.5049], ["O", 0.7048, 0.3203, 0.4708], ["O", 0.941, 0.814, 0.521], ["O", 0.1953, 0.5349, 0.9668], ["O", 0.6179, 0.8268, 0.8443], ["O", 0.0031, 0.3068, 0.961], ["O", 0.0519, 0.038, 0.5563], ["O", 0.8817, 0.3998, 0.4296], ["O", 0.5077, 0.067, 0.4617], ["Sn", 0.187, 0.4294, 0.7186], ["O", 0.9729, 0.6493, 0.9878], ["O", 0.3063, 0.2517, 0.4657], ["Sn", 0.126, 0.9203, 0.5978], ["O", 0.1345, 0.1237, 0.4291], ["O", 0.4588, 0.3063, 0.7526], ["Sn", 0.6773, 0.3659, 0.9081], ["O", 0.3401, 0.328, 0.8326], ["O", 0.9561, 0.811, 0.6891], ["O", 0.2694, 0.4421, 0.8957], ["O", 0.2005, 0.0685, 0.8045], ["O", 0.8251, 0.7694, 0.7772], ["Sn", 0.9541, 0.7032, 0.7393], ["Al", 0.8222, 0.127, 0.7722], ["O", 0.6211, 0.6162, 0.9843], ["O", 0.8343, 0.2889, 0.7606], ["O", 0.9782, 0.4711, 0.9039], ["O", 0.3245, 0.1959, 0.5613], ["Sn", 0.2469, 0.3013, 0.6079], ["O", 0.5671, 0.7599, 0.5084], ["O", 0.5406, 0.0012, 0.6888], ["Sn", 0.7609, 0.4346, 0.5126], ["Sn", 0.6912, 0.552, 0.5933], ["Sn", 0.238, 0.6331, 0.5788], ["O", 0.9536, 0.991, 0.4536], ["O", 0.9839, 0.1591, 0.7975], ["O", 0.6878, 0.7836, 0.6686]]}, "structure_after_r2scan": {"lattice_angstrom": [[10.88, 0.0, 0.0], [0.0, 10.88, 0.0], [0.0, 0.0, 32.624]], "sites_fractional": [["Si", 0.0352, 0.0198, 0.4135], ["Si", 0.2416, 0.2248, 0.4205], ["Si", 0.9885, 0.4901, 0.4132], ["Si", 0.2819, 0.7631, 0.4384], ["Si", 0.4635, 0.9901, 0.4196], ["Si", 0.7578, 0.3122, 0.4243], ["Si", 0.5161, 0.5321, 0.4189], ["Si", 0.7281, 0.7377, 0.4163], ["Si", 0.1319, 0.372, 0.378], ["Si", 0.3748, 0.1286, 0.374], ["Si", 0.1325, 0.8717, 0.3737], ["Si", 0.3613, 0.6382, 0.3808], ["Si", 0.6186, 0.3885, 0.376], ["Si", 0.8816, 0.115, 0.3739], ["Si", 0.615, 0.8813, 0.3788], ["Si", 0.8749, 0.6332, 0.3748], ["Si", 0.0027, 0.2516, 0.3343], ["Si", 0.252, 0.0005, 0.3328], ["Si", 0.0021, 0.7526, 0.3332], ["Si", 0.251, 0.5024, 0.3361], ["Si", 0.5032, 0.253, 0.3343], ["Si", 0.7465, 0.9963, 0.3343], ["Si", 0.4952, 0.7522, 0.3359], ["Si", 0.7512, 0.5041, 0.3334], ["Si", 0.125, 0.125, 0.2918], ["Si", 0.375, 0.375, 0.2918], ["Si", 0.125, 0.625, 0.2918], ["Si", 0.375, 0.875, 0.2918], ["Si", 0.625, 0.125, 0.2918], ["Si", 0.875, 0.375, 0.2918], ["Si", 0.625, 0.625, 0.2918], ["Si", 0.875, 0.875, 0.2918], ["Si", 0.0, 0.0, 0.2501], ["Si", 0.25, 0.25, 0.2501], ["Si", 0.0, 0.5, 0.2501], ["Si", 0.25, 0.75, 0.2501], ["Si", 0.5, 0.0, 0.2501], ["Si", 0.75, 0.25, 0.2501], ["Si", 0.5, 0.5, 0.2501], ["Si", 0.75, 0.75, 0.2501], ["Si", 0.125, 0.375, 0.2084], ["Si", 0.375, 0.125, 0.2084], ["Si", 0.125, 0.875, 0.2084], ["Si", 0.375, 0.625, 0.2084], ["Si", 0.625, 0.375, 0.2084], ["Si", 0.875, 0.125, 0.2084], ["Si", 0.625, 0.875, 0.2084], ["Si", 0.875, 0.625, 0.2084], ["Si", 0.0, 0.25, 0.1667], ["Si", 0.25, 0.0, 0.1667], ["Si", 0.0, 0.75, 0.1667], ["Si", 0.25, 0.5, 0.1667], ["Si", 0.5, 0.25, 0.1667], ["Si", 0.75, 0.0, 0.1667], ["Si", 0.5, 0.75, 0.1667], ["Si", 0.75, 0.5, 0.1667], ["Si", 0.125, 0.125, 0.1251], ["Si", 0.375, 0.375, 0.1251], ["Si", 0.125, 0.625, 0.1251], ["Si", 0.375, 0.875, 0.1251], ["Si", 0.625, 0.125, 0.1251], ["Si", 0.875, 0.375, 0.1251], ["Si", 0.625, 0.625, 0.1251], ["Si", 0.875, 0.875, 0.1251], ["Si", 0.002, 0.9994, 0.0841], ["Si", 0.2604, 0.2423, 0.0847], ["Si", 0.0022, 0.4968, 0.0824], ["Si", 0.2509, 0.7487, 0.0834], ["Si", 0.5012, 0.9969, 0.081], ["Si", 0.7517, 0.2478, 0.0824], ["Si", 0.5012, 0.4989, 0.0845], ["Si", 0.7518, 0.7466, 0.0786], ["Si", 0.1292, 0.3624, 0.0466], ["Si", 0.3823, 0.1257, 0.0382], ["Si", 0.1286, 0.875, 0.0422], ["Si", 0.3739, 0.6204, 0.0443], ["Si", 0.6187, 0.37, 0.0422], ["Si", 0.8796, 0.1233, 0.0415], ["Si", 0.6115, 0.8657, 0.0363], ["Si", 0.8756, 0.6022, 0.0346], ["Si", 0.0342, 0.224, 0.0021], ["Si", 0.2377, 0.0156, 0.0004], ["Si", 0.9946, 0.8032, 0.9916], ["Si", 0.2661, 0.4735, 0.0075], ["Si", 0.4787, 0.2795, 0.9953], ["Si", 0.7716, 0.977, 0.0028], ["Si", 0.5389, 0.7378, 0.9776], ["Si", 0.7153, 0.5067, 0.9989], ["O", 0.3146, 0.1479, 0.8988], ["O", 0.6503, 0.1324, 0.7689], ["Al", 0.9859, 0.3178, 0.7808], ["Sn", 0.0285, 0.8202, 0.8896], ["Sn", 0.0366, 0.6639, 0.4958], ["O", 0.7782, 0.796, 0.4583], ["O", 0.6555, 0.218, 0.6841], ["Al", 0.3982, 0.0706, 0.5946], ["O", 0.8259, 0.9635, 0.6512], ["Al", 0.9711, 0.2829, 0.9102], ["O", 0.7453, 0.723, 0.5802], ["O", 0.1162, 0.596, 0.735], ["O", 0.0604, 0.54, 0.4529], ["Sn", 0.6874, 0.1138, 0.5537], ["O", 0.9739, 0.1068, 0.9038], ["O", 0.0375, 0.8561, 0.9489], ["O", 0.7771, 0.0332, 0.8188], ["O", 0.8986, 0.0271, 0.7362], ["Sn", 0.315, 0.6121, 0.9151], ["O", 0.7769, 0.1576, 0.6069], ["Al", 0.3095, 0.9912, 0.9085], ["O", 0.7644, 0.0421, 0.9591], ["Sn", 0.5633, 0.528, 0.8404], ["O", 0.3762, 0.1808, 0.6385], ["Al", 0.9019, 0.5272, 0.8594], ["Sn", 0.1742, 0.4176, 0.8401], ["O", 0.1319, 0.6697, 0.9104], ["O", 0.76, 0.4372, 0.9579], ["O", 0.4286, 0.9082, 0.8832], ["O", 0.17, 0.3222, 0.7793], ["O", 0.2983, 0.6697, 0.6334], ["O", 0.9172, 0.6926, 0.8583], ["O", 0.8093, 0.2432, 0.9011], ["O", 0.5153, 0.459, 0.8998], ["O", 0.6512, 0.0422, 0.8881], ["O", 0.9994, 0.9281, 0.8292], ["O", 0.3425, 0.1115, 0.7307], ["Al", 0.3926, 0.5412, 0.6426], ["O", 0.1802, 0.5963, 0.831], ["Al", 0.5892, 0.8959, 0.897], ["Sn", 0.3254, 0.1975, 0.7883], ["O", 0.3579, 0.4647, 0.6888], ["O", 0.5651, 0.2235, 0.5306], ["Sn", 0.8329, 0.3707, 0.7057], ["O", 0.981, 0.437, 0.8202], ["O", 0.7435, 0.4897, 0.867], ["Sn", 0.9587, 0.1685, 0.5918], ["O", 0.1124, 0.5694, 0.5409], ["O", 0.4055, 0.9936, 0.5412], ["Sn", 0.4057, 0.3003, 0.8936], ["O", 0.3688, 0.7134, 0.4772], ["O", 0.1155, 0.0068, 0.7111], ["O", 0.5648, 0.0453, 0.5988], ["O", 0.7966, 0.174, 0.4116], ["Sn", 0.6688, 0.0612, 0.6511], ["O", 0.0914, 0.2739, 0.8698], ["O", 0.5767, 0.2708, 0.8613], ["O", 0.0998, 0.8035, 0.7666], ["O", 0.3461, 0.8992, 0.4312], ["O", 0.2804, 0.9802, 0.6238], ["Sn", 0.7546, 0.7612, 0.5183], ["O", 0.4228, 0.6624, 0.8677], ["O", 0.1712, 0.944, 0.8831], ["O", 0.6027, 0.8142, 0.941], ["O", 0.1483, 0.7744, 0.461], ["O", 0.4004, 0.6381, 0.5499], ["Al", 0.4453, 0.8027, 0.8408], ["O", 0.3663, 0.7893, 0.7952], ["O", 0.3228, 0.517, 0.7634], ["Al", 0.8114, 0.0639, 0.9085], ["O", 0.8076, 0.5803, 0.6418], ["O", 0.7903, 0.4024, 0.5725], ["Sn", 0.3963, 0.8177, 0.5282], ["Sn", 0.8107, 0.8483, 0.8317], ["O", 0.0109, 0.3675, 0.728], ["Sn", 0.4122, 0.1595, 0.5049], ["Al", 0.0525, 0.5577, 0.9434], ["Sn", 0.681, 0.6085, 0.6894], ["O", 0.5298, 0.2617, 0.9471], ["O", 0.6309, 0.6274, 0.4283], ["O", 0.0076, 0.7786, 0.6082], ["Al", 0.9602, 0.9773, 0.686], ["O", 0.5577, 0.5471, 0.6378], ["O", 0.4445, 0.0769, 0.8122], ["Sn", 0.244, 0.0988, 0.6777], ["O", 0.3042, 0.9596, 0.9604], ["Al", 0.4464, 0.4581, 0.7352], ["Sn", 0.6096, 0.1122, 0.8313], ["Sn", 0.9295, 0.9942, 0.5116], ["Sn", 0.0633, 0.987, 0.7709], ["O", 0.2264, 0.8084, 0.5581], ["Sn", 0.2358, 0.6746, 0.7798], ["O", 0.0421, 0.0526, 0.6394], ["O", 0.8367, 0.5699, 0.7239], ["O", 0.4767, 0.4933, 0.4649], ["O", 0.3183, 0.4563, 0.6017], ["O", 0.8665, 0.1655, 0.5326], ["Sn", 0.5302, 0.1513, 0.7235], ["O", 0.1316, 0.1168, 0.988], ["O", 0.3671, 0.3793, 0.9864], ["O", 0.8487, 0.9013, 0.8903], ["O", 0.0752, 0.3038, 0.5921], ["O", 0.1878, 0.2833, 0.6745], ["O", 0.5814, 0.5348, 0.731], ["Sn", 0.0814, 0.0915, 0.855], ["O", 0.6152, 0.5232, 0.5348], ["O", 0.4011, 0.6912, 0.9623], ["Al", 0.4935, 0.5982, 0.5054], ["O", 0.7534, 0.9523, 0.5307], ["O", 0.857, 0.8507, 0.0009], ["Sn", 0.8438, 0.7735, 0.6366], ["O", 0.849, 0.592, 0.5048], ["O", 0.7026, 0.3179, 0.4706], ["O", 0.9447, 0.8084, 0.5205], ["O", 0.1949, 0.5314, 0.9674], ["O", 0.6179, 0.8215, 0.8469], ["O", 0.003, 0.3048, 0.962], ["O", 0.0508, 0.0299, 0.5577], ["O", 0.881, 0.3954, 0.4293], ["O", 0.502, 0.0559, 0.4626], ["Sn", 0.1853, 0.4234, 0.7208], ["O", 0.9717, 0.6461, 0.9883], ["O", 0.3062, 0.2509, 0.4652], ["Sn", 0.1256, 0.9116, 0.5991], ["O", 0.1348, 0.1218, 0.4293], ["O", 0.4546, 0.3042, 0.7529], ["Sn", 0.6761, 0.362, 0.9104], ["O", 0.3389, 0.323, 0.8342], ["O", 0.9556, 0.8081, 0.69], ["O", 0.2702, 0.4405, 0.8965], ["O", 0.1983, 0.0681, 0.8056], ["O", 0.8283, 0.7728, 0.7777], ["Sn", 0.956, 0.7019, 0.7403], ["Al", 0.8189, 0.1243, 0.7729], ["O", 0.6194, 0.6137, 0.9856], ["O", 0.8291, 0.2882, 0.7639], ["O", 0.9773, 0.468, 0.9049], ["O", 0.326, 0.1924, 0.5622], ["Sn", 0.2481, 0.2932, 0.61], ["O", 0.5697, 0.7525, 0.5118], ["O", 0.5405, 0.0003, 0.6891], ["Sn", 0.7633, 0.4279, 0.5132], ["Sn", 0.6918, 0.5459, 0.5937], ["Sn", 0.2362, 0.6248, 0.5789], ["O", 0.9555, 0.9864, 0.4537], ["O", 0.9804, 0.156, 0.7988], ["O", 0.6889, 0.777, 0.6713]]}, "definitions": "The barrier for holes is the channel's valence edge less the insulator's, and that for electrons is the insulator's conduction edge less the channel's. By our own rule, the glass's valence edge passes over one filled level for every 20 anions, which in oxides usually puts it 0.2 to 0.7 eV under the highest, and with nitrogen can put it further. Its conduction edge passes over up to as many empty levels that are spread over fewer than ten atoms.", "notes_on_the_results": {"why_null": "Most of this design's stacks have no gap, so charge can cross their interfaces and pin the line-up. The mean barriers are left null, as are those of each stack with no gap."}, "run_times": ["r²SCAN and HSE06 on the channel's crystal in our DFT code (8 atoms): 26 s on 16 vCPUs (Intel Xeon).", "melt, quench and vibrations of the glass with PET-MAD, 6 runs (114 atoms): 1,437 to 2,734 s each on 4 vCPUs (AMD EPYC, Intel Xeon).", "r²SCAN relaxation of the glass in our DFT code, 6 runs (114 atoms): 235 to 470 s each on 16 vCPUs (AMD EPYC, Intel Xeon).", "levels of the glass in our DFT code, once with HSE06 and twice with dielectric-dependent PBE0, 6 runs (114 atoms): 297 to 503 s each on 16 vCPUs (AMD EPYC, Intel Xeon).", "melt and quench of the insulator on the channel with PET-MAD, 10 runs (235 atoms): 622 to 3,189 s each on 16 vCPUs (AMD EPYC, Intel Xeon).", "r²SCAN relaxation of the stack in our DFT code, 10 runs (235 atoms): 167 to 335 s each on 16 vCPUs (AMD EPYC, Intel Xeon)."]}